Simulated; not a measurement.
{"material": "amorphous Zr₅₈Ba₃₃Si₉ oxide", "family": "amorphous high-κ oxides", "design": {"base": "Zr", "second": "Si", "second_percent": 9, "third": "Ba", "third_percent": 33, "fourth": null, "fourth_percent": 0, "nitrogen": 0}, "nominal_atomic_percent": {"Ba": 12.36, "O": 62.55, "Si": 3.37, "Zr": 21.72}, "method": "The learned potential PET-MAD-S 1.6 cooled 6 melts of about 100 atoms (starting temperature 4200 to 4400 K) at 92 to 97 K/ps, with its pressure corrected to DFT's, to 45% of their starting temperature, and then to 300 K in a few ps. r²SCAN+rVV10 then relaxed each glass's atoms and volume at 0 K. Springs kept the hot anions from pairing. So fast a quench leaves more disorder than a real glass has, and the composition may really crystallise or unmix. VASP then calculated the cells in r²SCAN+rVV10 at one k-point, without spin. A cell counts as relaxed if no force is over 0.15 eV/Å. A learned potential proposes how the ions follow a strain or a field, and directions in which it slides are pinned. That can leave one cell's modulus a fifth too high. The moduli are Voigt's averages, an upper bound. Neighbours are counted within 1.32 times the cation's usual distance to its three nearest anions, and their means are over the cations. The mean bond length averages each kind of bond's median. The formation energy is from the elements' crystals and molecules, whose runs had their own cutoff and k-meshes, with no correction. The electrons' responses are plain r²SCAN's. The spectrum is of independent electrons on a finer mesh, with the empty bands raised by HSE06's shift. Tauc's line is fitted where α is 30,000 to 200,000 per cm, and no gap is given where it ends well below the cells' lowest transitions. The index is at 633 nm, from ε∞ in a finite field, with that spectrum's dispersion.", "check_against_measurements": {"summary": "Against measurements on dense films and bulk glasses of oxides and oxynitrides, this method's mean error, and its root-mean-square error in a change, were: density 1% low and 5% (45 cases); Young's modulus 18% low and 21% (29 cases); index 1% high and 3% (34 cases); dielectric constant κ 3% low and 37% (76 cases); Tauc gap 13% low and 23% (31 cases, and 1 with no value). Over amorphous materials of all sorts, they were 1% high and 2% for 50 bond lengths, and 1% high and 13% for 53 coordination numbers. No formation energy or thermal conductivity was compared.", "properties": {"density": {"bar": "met", "least_change_taken_as_resolved": "12%"}, "Young's modulus": {"bar": "missed, with an error in a change of 21% (23% among films), against a bar of 11% and 64% for predicting no change", "least_change_taken_as_resolved": "26%"}, "refractive index": {"bar": "missed, with an error in a change of 4.1% among films, against a bar of 3.5% and 19% for predicting no change", "least_change_taken_as_resolved": "7%"}, "dielectric constant κ": {"bar": "missed, with an error in a change of 37% (45% among films), against a bar of 15% and 90% for predicting no change", "least_change_taken_as_resolved": "57%"}, "Tauc gap": {"bar": "missed, with an error in a change of 23%, against a bar of 9% and 39% for predicting no change", "least_change_taken_as_resolved": "26%"}, "mean bond length": {"bar": "missed, with an error in a change of 2.7% among films, against a bar of 2% and 22% for predicting no change", "least_change_taken_as_resolved": "4%"}, "mean coordination number": {"bar": "missed, with an error in a change of 13% (15% among films), against a bar of 10% and 69% for predicting no change", "least_change_taken_as_resolved": "17%"}}}, "known_limit": "In the comparison with measurements, five of nine films with much La or Zr had a calculated κ of 1.6 to 1.8 times the measured one, though two of LaLuO₃ had a third too little. So a rise in κ that comes from adding either may not be real.", "density_g_per_cm3": {"mean": 5.126, "standard_error": 0.059, "cells": 6}, "youngs_modulus_gpa": {"mean": 83.036, "standard_error": 2.061, "cells": 6}, "refractive_index": {"mean": 1.961, "standard_error": 0.013, "cells": 4}, "static_dielectric_constant": {"mean": 16.432, "standard_error": 0.442, "cells": 4}, "tauc_gap_ev": {"mean": 5.222, "standard_error": 0.057, "cells": 4}, "mean_coordination": {"mean": 6.326, "standard_error": 0.081, "cells": 6}, "mean_bond_length_angstrom": {"mean": 2.345, "standard_error": 0.012, "cells": 6}, "formation_energy_ev_per_atom": {"mean": -3.493, "standard_error": 0.006, "cells": 6}, "reuss_lower_bound_on_youngs_modulus_gpa": 75.29, "neighbours": {"Ba": {"O": {"number": 7.5, "median_distance_angstrom": 2.781}}, "O": {"Ba": {"number": 1.484, "median_distance_angstrom": 2.781}, "Si": {"number": 0.217, "median_distance_angstrom": 1.641}, "Zr": {"number": 2.088, "median_distance_angstrom": 2.107}}, "Si": {"O": {"number": 4.05, "median_distance_angstrom": 1.641}}, "Zr": {"O": {"number": 6.008, "median_distance_angstrom": 2.107}}}, "spectrum": {"note": "Near and below the gap it includes the defect states that so fast a quench leaves.", "photon_energy_ev": [4.2, 4.7, 5.2, 5.7, 6.2, 6.7, 7.2, 7.7, 8.2], "epsilon_2": [0.0, 0.003, 0.039, 0.319, 1.218, 2.588, 3.782, 4.391, 4.547]}, "notes_on_the_results": {"remarks": ["HSE06's highest filled and lowest empty levels at Γ, which may be a defect's, lie 4.82, 4.49, 4.81, 5.44 eV apart in the cells. It puts the six levels on each side of the gap 1.09 eV further apart, on average, than r²SCAN does.", "Tauc's line is fitted to the cells' mean r²SCAN spectrum of independent electrons, raised by that much, where α is 30,000 to 200,000 cm⁻¹. α first reaches 10,000 cm⁻¹ at 5.40 eV and 100,000 cm⁻¹ at 6.05 eV.", "The cells' own indices are 1.975, 1.925, 1.983, 1.961, and those cells' mean density is 5.070 g/cm³."]}, "run_times": ["melt and quench on the learned potential PET-MAD-S 1.6 (with VASP's single points, to correct its pressure), 6 runs (99 to 101 atoms): 4,994 to 6,849 s each on 4 vCPUs (AMD EPYC, Intel Xeon).", "r²SCAN+rVV10 relaxation in VASP, 6 runs (99 to 101 atoms): 381 to 2,844 s each on 16 vCPUs (AMD EPYC, Intel Xeon).", "r²SCAN response to a field in VASP, 4 runs (99 to 101 atoms): 1,507 to 3,226 s each on 16 vCPUs (AMD EPYC, Intel Xeon).", "r²SCAN+rVV10 force constants in VASP, 4 runs (99 to 101 atoms): 611 to 1,458 s each on 16 vCPUs (AMD EPYC, Intel Xeon).", "r²SCAN+rVV10 elastic constants in VASP, 6 runs (99 to 101 atoms): 528 to 1,787 s each on 16 vCPUs (AMD EPYC, Intel Xeon).", "HSE06 levels in VASP, 4 runs (99 to 101 atoms): 165 to 511 s each on 16 vCPUs (AMD EPYC).", "r²SCAN optical spectrum in VASP, 4 runs (99 to 101 atoms): 870 to 1,232 s each on 16 vCPUs (Intel Xeon)."]}